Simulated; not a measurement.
{"formula": "CaNiGa", "space_group": "Pnma", "property": "relaxed structure and formation energy", "method": {"name": "r²SCAN", "program": "dft", "known_error": "On alloys and other crystals with few anions or none in our tests, it missed measured formation enthalpies by 0.05 eV per atom and volumes by 1.5% on average. Its competing phases and elements may have used any of our builds. Put on one zero, their energies agreed within 0.13 meV per atom in nine of ten, but about one magnetic run in fifty ended in another state."}, "notes": ["A learned potential took the relaxation's first steps, and DFT finished it. No distortion of lower symmetry was looked for, except any that an order of spins or orbitals brings, so the crystal may be unstable against one.", "The hull is built from a list of measured and predicted phases of these elements, in the same method. Most of those were relaxed by a learned potential and then loosely by DFT, which in a few left the potential's cell as it was.", "In our tests the cohesive energies of 22 transition metals missed by 0.4 eV per atom on average, and a compound carries its elements' errors in proportion.", "The states at the Fermi level are averaged over about 0.1 eV.", "The formation energy is relative to fcc Ca, ferromagnetic fcc Ni and α-Ga."], "structure": {"cell": {"a": 7.202, "b": 4.415, "c": 6.868}, "sites": [["Ca", "4c", 0.0157, 0.25, 0.1865], ["Ni", "4c", 0.3497, 0.25, 0.9242], ["Ga", "4c", 0.1863, 0.25, 0.6047]], "relaxed_in": "r²SCAN", "before_relaxation": {"source": "a guess, made by putting other elements into another crystal's structure, and relaxing or resizing it with learned potentials", "space_group": "Pnma", "cell": {"a": 7.178, "b": 4.379, "c": 7.027}, "sites": [["Ca", "4c", 0.0136, 0.25, 0.1888], ["Ni", "4c", 0.3481, 0.25, 0.9296], ["Ga", "4c", 0.1885, 0.25, 0.6034]]}}, "values": {"formation_energy_eV_per_atom": -0.425, "energy_above_hull_meV_per_atom": 47, "cohesive_energy_eV_per_atom": 3.62, "band_gap_eV": 0.0, "states_at_fermi_level_per_eV_per_atom": 0.52, "unenhanced_sommerfeld_coefficient_mJ_per_K2_per_mol_of_atoms": 1.22, "density_g_per_cm3": 5.13, "volume_Å3_per_atom": 18.2, "magnetic_order": "none", "dimensions_of_bonding": 3, "is_polar": false, "nearest_neighbours_Å": {"Ni–Ga": 2.43, "Ca–Ni": 2.91}, "neighbours": {"Ca": "6 Ni (4 at 2.91 to 3.01 and 2 at 3.52 Å), 6 Ga at 3.01 to 3.13 Å and 2 Ca at 3.39 Å", "Ni": "4 Ga (1 at 2.43, 1 at 2.49 and 2 at 2.55 Å), 6 Ca (4 at 2.91 to 3.01 and 2 at 3.52 Å) and 2 Ni at 3.26 Å", "Ga": "4 Ni (1 at 2.43, 1 at 2.49 and 2 at 2.55 Å) and 6 Ca at 3.01 to 3.13 Å"}, "shortest_distances_of_other_pairs_Å": {"Ga–Ga": 3.76}, "lowest_mixture_of_other_formulas": [{"formula": "Ca3Ni4Ga4", "space_group": "I-43m", "share_of_atoms": 0.611, "formation_energy_eV_per_atom": -0.508, "structure_is_from": "the Materials Project"}, {"formula": "Ca3Ni2Ga2", "space_group": "Pbcm", "share_of_atoms": 0.389, "formation_energy_eV_per_atom": -0.414, "structure_is_by_analogy": true}], "energy_above_that_mixture_meV_per_atom": 47}, "notes_on_the_results": {"notes": ["Another structure of this formula, one from Alexandria in space group P4/nmm, lies 20 meV per atom below the crystal. That structure has a formation energy of −0.445 eV per atom and 19.9 Å³ per atom, and is listed with 6 atoms in its primitive cell. On its own mesh of k-points, that structure's gap is zero in r²SCAN.", "The relaxed crystal is itself among the listed phases, one built by analogy with a form of CaPtGa.", "No lower state came from starting with parallel or opposed spins."]}, "run_times": {"relaxation_and_ground_state": ["The learned potential PET-OMat, first guess at the structure, which DFT may not use (12 atoms): 12 s on 4 vCPUs (AMD EPYC).", "r²SCAN single point, 8 runs (12 atoms): from 10 s (144 k-points, light settings) to 37 s (144 k-points, spin-polarised, light settings) on 4 vCPUs, summing to 2.4 min.", "r²SCAN single point, 3 runs (spin-polarised, light settings): from 6 s (12 atoms, 144 k-points) to 24 s (24 atoms, 72 k-points) on 16 vCPUs, summing to 41 s.", "r²SCAN relaxation (12 atoms, 200 k-points, 6 steps): 7 s on 16 vCPUs (AMD EPYC).", "r²SCAN single point with band energies (12 atoms, 192 k-points, bands at 198 k-points): 34 s on 16 vCPUs (AMD EPYC).", "Together these used 32 vCPU-minutes."]}}